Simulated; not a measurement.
{"formula": "SnTa2O6", "space_group": "C2/c", "property": "core-level shift in X-ray photoemission", "of": {"line": "Sn 3d", "reference": "white tin, in space group 141"}, "method": {"name": "r²SCAN without spin–orbit coupling, with a core electron taken out of one atom in a supercell of 108 atoms, and the valence electrons relaxed (ΔSCF). Our own script subtracts the reference crystal's result", "program": "VASP 6.6.1, with our DFT code and pydefect 0.10.1 for a charged supercell's images", "known_error": "In our tests on 16 lines of oxides with a gap, 11 shifts were 0.4 to 1.5 eV above the measured ones, by 1.1 on average, and the others, which were Ti's and those of the narrow-gap Bi₂O₂Se, were up to 0.8 below them."}, "notes": ["The hole leaves the supercell charged. The screening part includes a correction of +0.33 eV for its periodic images, with the electrons' permittivity of 5.2 to 6.1 that our DFT code gives in r²SCAN.", "Counted from the valence band's top, as the known error's measurements of such crystals are too, a shift tells as much of that top as of the atom's charge. Counted from the Fermi level, as most spectra are, the line would lie higher by up to that top's real distance from the conduction band. The top is r²SCAN's, whose error differs between kinds of state, so a small shift between two crystals with unlike tops may be the functional's.", "A positive shift is a higher binding energy than the reference's. The initial-state part is from the level's depth in the ground state, and the screening part is positive where the hole is screened less well than in the reference. Satellites, vibrations and surfaces are left out.", "The level's depth is from the crystal's own cell, and the screening part from two runs of the supercell with the same settings, with the hole and without. There the hole's atom is a species of its own, and the others may have softer PAW files.", "The reference was calculated at its measured structure.", "The remaining notes are on the crystal's structure and ground state.", "The gap in r²SCAN is typically 20 to 30% too narrow, by our tests."], "structure": {"cell": {"a": 17.264, "b": 4.87, "c": 5.556, "beta": 91.38}, "sites": [["Sn", "4e", 0, 0.2289, 0.25], ["Ta", "8f", 0.1699, 0.2434, 0.6635], ["O", "8f", 0.073, 0.08, 0.5945], ["O", "8f", 0.1442, 0.4594, 0.928], ["O", "8f", 0.2188, 0.062, 0.3515]], "relaxed_in": "r²SCAN", "starting_structure": "a calculated one from the Materials Project"}, "values": {"binding_energy_from_the_valence_band_top_eV": 485.19, "binding_energy_shift_eV": 0.29, "initial_state_part_eV": -1.42, "screening_part_eV": 1.7, "counted_from": "the valence band's top", "reference_counted_from": "the Fermi level"}, "ground_state": {"method": "r²SCAN", "program": "our DFT code", "energy_above_hull_meV_per_atom": 0, "magnetic_order": "none"}, "notes_on_the_results": {"notes": ["The remaining notes are on the crystal's structure and ground state.", "The crystal's relaxation began in space group Cc with 18 atoms in the primitive cell, and ended within 0.03 Å of the higher symmetry of space group C2/c."]}, "run_times": {"this_property": ["Our DFT code, r²SCAN DFPT permittivity and Born charges with their ground state (18 atoms, 100 k-points, 100-point k-mesh for the density and further k-points of its own for the field's response): 14 s on 16 vCPUs (AMD EPYC).", "pydefect, image-charge correction: 1 s on 4 vCPUs (AMD EPYC).", "Its runs, timed or not, include those on its reference."]}}